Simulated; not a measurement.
{"formula": "CsTl2BiF6", "space_group": "P2_1/c", "property": "relaxed structure and formation energy", "method": {"name": "r²SCAN", "program": "dft", "known_error": "On oxides and halides in our tests, it missed measured formation enthalpies by 0.07 eV per atom and volumes by 1% on average. Its competing phases and elements may have used any of our builds. Put on one zero, their energies agreed within 0.13 meV per atom in nine of ten, but about one magnetic run in fifty ended in another state."}, "notes": ["A learned potential took the relaxation's first steps, and DFT finished it. No distortion of lower symmetry was looked for, except any that an order of spins or orbitals brings, so the crystal may be unstable against one.", "The values with spin–orbit coupling rest on a further run, with no atom moved. All the others leave it out. In our tests on four compounds of Pb, formation energies lay 0.12 eV per atom below measured enthalpies on average without the coupling, and 0.03 below with it.", "The hull is built from a list of measured and predicted phases of these elements, in the same method. Most of those were relaxed by a learned potential and then loosely by DFT, which in a few left the potential's cell as it was.", "Without spin–orbit coupling, which lowers free atoms of Tl, Pb, Bi and Po, the cohesive energy is too high.", "A label such as F1 counts that element's sites, in the structure's order.", "The formation energy is relative to bcc Cs, hcp Tl, rhombohedral Bi and F₂ molecules.", "Our list of phases has no other structure of this formula, so none was compared.", "Without spin–orbit coupling, the gap in r²SCAN of a compound of Pb, Bi or Po can be far wider than the real one, as it is in PbTe and Bi₂Te₃.", "With spin–orbit coupling a gap in r²SCAN is usually too narrow, so it needn't be nearer the real one than the gap without."], "values": {"formation_energy_eV_per_atom": -2.371, "energy_above_hull_meV_per_atom": 43, "cohesive_energy_eV_per_atom": 3.61, "band_gap_eV": 4.34, "gap_is_direct": false, "least_direct_gap_eV": 4.38, "density_g_per_cm3": 6.37, "volume_Å3_per_atom": 22.55, "magnetic_order": "none", "formation_energy_with_spin_orbit_eV_per_atom": -2.274, "band_gap_with_spin_orbit_eV": 3.94, "least_direct_gap_with_spin_orbit_eV": 3.94, "dimensions_of_bonding": 3, "is_polar": false, "nearest_neighbours_Å": {"Bi–F": 2.27, "Tl–F": 2.68, "Cs–F": 2.91}, "neighbours": {"Cs": "6 F (2 at 2.91, 2 at 3.00 and 2 at 3.13 Å)", "Tl": "6 F at 2.68 to 2.86 Å", "Bi": "6 F (4 at 2.27 and 2 at 2.28 Å) [BiF₆ octahedron, angles 84 to 96°]", "F1": "1 Bi at 2.28 Å, 2 Tl at 2.68 and 2.76 Å and 1 Cs at 2.91 Å", "F2": "1 Bi at 2.27 Å, 2 Tl at 2.82 and 2.86 Å and 1 Cs at 3.13 Å", "F3": "1 Bi at 2.27 Å, 2 Tl at 2.71 and 2.82 Å and 1 Cs at 3.00 Å"}, "shortest_distances_of_other_pairs_Å": {"Tl–Bi": 3.91}, "lowest_mixture_of_other_formulas": [{"formula": "CsBiF4", "space_group": "P2_1/c", "share_of_atoms": 0.6, "formation_energy_eV_per_atom": -2.768, "structure_is_by_analogy": true}, {"formula": "TlF", "space_group": "Pbcm", "share_of_atoms": 0.4, "formation_energy_eV_per_atom": -1.882, "structure_is_from": "the Materials Project"}], "energy_above_that_mixture_meV_per_atom": 43}, "structure": {"cell": {"a": 6.486, "b": 7.34, "c": 11.363, "beta": 123.51}, "sites": [["Cs", "2a", 0, 0, 0], ["Tl", "4e", 0.2207, 0.0364, 0.7314], ["Bi", "2d", 0.5, 0, 0.5], ["F", "4e", 0.1699, 0.1395, 0.4826], ["F", "4e", 0.2327, 0.765, 0.3887], ["F", "4e", 0.4174, 0.1082, 0.2905]], "relaxed_in": "r²SCAN", "before_relaxation": {"source": "a calculated one from the Alexandria database", "space_group": "P2_1/c", "cell": {"a": 6.698, "b": 7.261, "c": 11.71, "beta": 123.45}, "sites": [["Cs", "2a", 0, 0, 0], ["Tl", "4e", 0.2285, 0.033, 0.7353], ["Bi", "2d", 0.5, 0, 0.5], ["F", "4e", 0.1638, 0.143, 0.4631], ["F", "4e", 0.2702, 0.7407, 0.4054], ["F", "4e", 0.421, 0.0897, 0.2904]]}}, "notes_on_the_results": {"notes": ["Through its 6 F, Tl shares edges with 1 Tl and 2 Bi, and corners with 4 Tl (Tl–F–Tl 116 to 130°) and 2 Bi. Through its 6 F, Bi shares edges with 4 Tl, and corners with 4 Tl. That count leaves out Cs.", "No moments survive from a start with parallel spins.", "The band gap is indirect, from Γ to a point near k = (0.12, 0.21, −0.15). At their nearest, the two edges' k-points lie 0.21 Å⁻¹ apart. The least direct gap lies at a point near k = (0, 0.09, 0). Here k is in the reciprocal axes of the conventional cell."]}, "run_times": {"relaxation_and_ground_state": ["The learned potential PET-MAD, first guess at the structure, which DFT may not use (20 atoms): 14 s on 4 vCPUs (AMD EPYC).", "r²SCAN single point, 2 runs (20 atoms): 20 s (18 k-points) and 38 s (24 k-points, spin-polarised) on 4 vCPUs (Intel Xeon).", "r²SCAN single point (20 atoms, 96 k-points): 16 s on 16 vCPUs (Intel Xeon).", "r²SCAN relaxation (20 atoms, 24 k-points, 8 steps): 17 s on 16 vCPUs (Intel Xeon).", "r²SCAN single point with band energies, 2 runs (20 atoms, 24 k-points): 8 s (bands at 20 k-points) and 23 s (bands at 73 k-points) on 16 vCPUs (Intel Xeon).", "r²SCAN single point with band energies (20 atoms, 24 k-points, bands at 9 k-points): 18 s on 4 vCPUs (Intel Xeon).", "r²SCAN+SOC single point with band energies, 2 runs (20 atoms, 18 k-points): 21 s (bands at 13 k-points) and 38 s (with a search for the band edges over many further k-points) on 16 vCPUs (Intel Xeon).", "Together these used 39 vCPU-minutes."]}}